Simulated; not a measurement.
{"series": "Loss of NEt2 from Sc(NEt2)Z2 as a radical, in the gas", "what_changes": "the ligand Z, which stays", "about": "These values are gathered from the members' own records, and the series may have further members that aren't given here. A pair of members is compared in the methods that have both. The methods disagree on it if two put it in opposite orders, each by more than any stated margin, and it's otherwise too close to tell if one is within that margin. Signs are counted likewise. A percentage is null where the mean size is within the margin. Agreement between methods doesn't show that they're right.", "quantities": [{"quantity": "the reaction's enthalpy at 298 K, in kJ/mol", "methods_and_checks": ["Single points, in Gaussian bases, on PBE0-D3(BJ) structures, with shared vibrational and spin–orbit terms. CCSD(T) is in a triple-zeta basis, with MP2's correction to quadruple zeta. A member may never have been made. The check that follows covers only the members that are marked as within it. On 30 measured transition metals' bond enthalpies (nearly all to F, Cl or methyl, and none of them to Zr or Hf), ωB97M-V is off by a mean of 18 kJ/mol (4.8%), and passes the marks that were set beforehand."], "members": [{"member": "ScCp2(NEt2) (Z = Cp)", "note": "ωB97M-V's reaction energy is 30 kJ/mol below CCSD(T)'s 350 (both electronic), so the main value is unsure.", "ωB97M-V": 303.0, "PBE0-D3(BJ)": 290.2, "r²SCAN-D4": 291.0, "ωB97M(2)": 325.8, "CCSD(T)": 332.7}, {"member": "ScCl2(NEt2) (Z = Cl)", "note": "ωB97M-V's reaction energy is 31 kJ/mol below CCSD(T)'s 405 (both electronic), so the main value is unsure.", "ωB97M-V": 364.6, "PBE0-D3(BJ)": 362.8, "r²SCAN-D4": 357.7, "ωB97M(2)": 380.3, "CCSD(T)": 395.7}], "agreement": {"margin": 4.0, "all methods": {"on_each_member's_sign": {"agree": 2, "disagree": 0}, "on_each_pair's_order": {"agree": 1, "disagree": 0}}, "PBE0-D3(BJ) against ωB97M-V": {"on_each_member's_sign": {"agree": 2, "disagree": 0}, "on_each_pair's_order": {"agree": 1, "disagree": 0}, "mean_difference": -7.3, "mean_absolute_difference_as_percent_of_the_mean_size": 2.2, "mean_absolute_difference_in_changes_between_members_as_percent_of_their_mean_size": 17.9}, "r²SCAN-D4 against ωB97M-V": {"on_each_member's_sign": {"agree": 2, "disagree": 0}, "on_each_pair's_order": {"agree": 1, "disagree": 0}, "mean_difference": -9.45, "mean_absolute_difference_as_percent_of_the_mean_size": 2.8, "mean_absolute_difference_in_changes_between_members_as_percent_of_their_mean_size": 8.3}, "ωB97M(2) against ωB97M-V": {"on_each_member's_sign": {"agree": 2, "disagree": 0}, "on_each_pair's_order": {"agree": 1, "disagree": 0}, "mean_difference": 19.2, "mean_absolute_difference_as_percent_of_the_mean_size": 5.8, "mean_absolute_difference_in_changes_between_members_as_percent_of_their_mean_size": 11.5}, "CCSD(T) against ωB97M-V": {"on_each_member's_sign": {"agree": 2, "disagree": 0}, "on_each_pair's_order": {"agree": 1, "disagree": 0}, "mean_difference": 30.4, "mean_absolute_difference_as_percent_of_the_mean_size": 9.1, "mean_absolute_difference_in_changes_between_members_as_percent_of_their_mean_size": 2.3}}}, {"quantity": "the length of the bond that breaks, in Å", "methods_and_checks": ["Relaxed in PBE0-D3(BJ), in the DFT code. On 33 measured gas-phase bond lengths, PBE0-D3(BJ) is off by a mean of 0.009 Å (0.5%), and passes the marks that were set beforehand."], "members": [{"member": "ScCp2(NEt2) (Z = Cp)", "PBE0-D3(BJ)": 2.048}, {"member": "ScCl2(NEt2) (Z = Cl)", "PBE0-D3(BJ)": 1.947}]}]}